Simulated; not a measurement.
{"fragment": "Ru(tmm)(CO)3", "formula": "RuC7H6O3", "covered_by": "tmm*, 4 in the cell, or 2.4 a nm²", "abbreviations": {"tmm": "trimethylenemethane, C4H6"}, "face": "CsCl-type RuSi(110)", "about": "Part of a network of reactions for the thermal atomic layer deposition of RuSi on itself. The slab was cut from the crystal at rev-vdW-DF2's lattice (a = 2.931 Å), and is 6.3 Å thick, with its lowest 50% of atoms held and Ru and Si outermost. In rev-vdW-DF2 it had the lowest surface energy of 8 endings of 5 low-index faces that aren't polar, each in its smallest cell, at chemical potentials midway between those of the film's equilibria with its two neighbouring solids. In rev-vdW-DF2's tests of this slab with Cl, CO and an adatom, a finer k-mesh than the energies' moved an energy of adsorption by up to 0.03 eV (1.5%), a wider cell (where the site was the same) by 0.02 eV (1.1%), and more held layers by 0.04 eV (2.2%), where the percentages are of those energies' mean size. The film is taken to be this form of the crystal, though it may grow in another, or be amorphous.", "method": "Plane-wave PAW DFT in our DFT code. rev-vdW-DF2 made the structures and vibrations, from starts that learned potentials proposed, and r²SCAN+rVV10, optB88-vdW and RPBE are single points on those structures. optB88-vdW is close kin to rev-vdW-DF2, so their agreement shows little. RPBE has no dispersion, so it binds large fragments too weakly, to the slab and to each other. A star marks what is adsorbed. Energies are electronic, with no zero-point energy unless they say so. PET-MAD ran with D3 dispersion. The slab is Ru56Si56, with its lowest 56 atoms held, in a cell of 1.70 nm² by 27.5 Å, with a dipole correction. Its k-mesh is 2×2 shifted for structures and 3×3 for energies, which are extrapolated from a Gaussian smearing of 0.2 eV. Each energy had a search for lower electronic states. rev-vdW-DF2's also tested for a magnet, and the other methods have spin only where it found one. In a bond or a structure the slab's atoms are marked (s) and the layer's (l), and z is from the slab's highest atom under the layer alone. Atoms count as bonded within 1.22 times the sum of their covalent radii plus 0.1 Å, and hollows of different stacking aren't told apart. Wavenumbers are with the slab held still, so by the reduced mass the stretch of a bond to one of its atoms is too low, by up to about half where that atom is much the lighter. The layer is held still too, so the stretch of a heavy atom's bond to one of its light atoms can be several times too low. The layer's copies are spectators, and whatever the equation names is added to them. Every structure has that same count, which stay whole on the slab but are arranged anew, and its energy is taken against the layer alone, as its own search arranged it, which needn't be the lowest way. What is added can squeeze the spectators into the rest of a small cell, which can cost more than on a wide face at this coverage. Only a metal atom that is added, bare or in a complex, may bond to spectators, and not if one of its ligands is their like. Any other bond to one counts as another species, and so as another step. Whether such a layer would form, or last at a process's temperature, isn't tested here.", "the_layer_alone_in_rev-vdW-DF2": {"copies_by_their_bonds": {"C to 1 Ru (×2); C to 1 Si": 4}}, "known_errors": ["Against 9 binding energies of H, O and small molecules on Ru, Rh and Ir, derived from measurements, the mean absolute error was 0.33 eV (29% of the mean size) in rev-vdW-DF2, 0.49 (43%) in r²SCAN+rVV10, 0.33 (29%) in optB88-vdW and 0.29 (25%) in RPBE. In rev-vdW-DF2, all of them were too strong. RPBE's error is mostly that of NH₃ and two alkanes, which it binds too weakly or not at all. In rev-vdW-DF2, 7 differences between them of over 0.2 eV (0.61 on average) were 25% off, and 100% had the right sign. So rev-vdW-DF2 missed our pass mark (0.2 eV and 25%, with differences under 50% off and 85% right in sign). Trends between faces are barely tested. No measured case had a halogen, a precursor or a large ligand, or was on Mo or a compound.", "In all 26 whole reactions that were checked against tabulated enthalpies (of metal halides, carbonyls and RuO₄), all four methods put the way from the gaseous precursor to the film too far uphill, by a mean 1.6 to 1.9 eV a molecule (47% to 57% of the mean size). Their spread doesn't show this error, and how it's shared among the steps is unknown.", "That check is of clean faces. Among spectators only two values were checked, water's binding among O on Ru and CO's barrier to burning among O on Rh (with 0.44 of a layer, against the measured 0.5), and the mean absolute error was 0.18 eV (20% of the mean size) in rev-vdW-DF2, 0.33 (37%) in r²SCAN+rVV10, 0.18 (21%) in optB88-vdW and 0.27 (30%) in RPBE. These are too few for a pass.", "A lower arrangement may exist. A fragment that is no step's reactant has seldom had such a start.", "Of 161 random states and tops on covered faces, a search twice as long from another seed found one lower by over 0.1 eV for 29 (18%), by 1.12 eV at most, and only a higher one for 25. It found one for 1 of the 2 that had none.", "In 14 random cases with no spin in the narrower cells, VASP's r²SCAN+rVV10 gave the saddles' heights over their two ends within 0.008 eV of this program's on average (1.0% of their mean size), and 0.04 eV at worst."], "search": "The learned potential PET-MAD relaxed 56 starts, and then 32 changes to the lowest. The starts brought the free molecule down onto the layer or into a hole in it, or took its poses from the clean face, so a lower form may lie behind a barrier. Another learned potential relaxed the lowest again. DFT relaxed 4 of the proposed structures.", "reaction": "Ru(tmm)(CO)3(g) → Ru(tmm)(CO)3*", "its_energy_eV": {"covered": {"rev-vdW-DF2": -0.57, "r²SCAN+rVV10": -0.64, "optB88-vdW": -0.76, "RPBE": 0.3, "range": "1.06 eV, 187% of their mean size (0.19 eV without RPBE)", "signs": "differ, but only by RPBE's"}, "clean": {"rev-vdW-DF2": -0.48, "r²SCAN+rVV10": -0.62, "optB88-vdW": -0.56, "RPBE": 0.45}}, "rise_from_the_clean_face_eV": {"rev-vdW-DF2": -0.09, "r²SCAN+rVV10": -0.01, "optB88-vdW": -0.2, "RPBE": -0.15, "range": "0.19 eV, 169% of their mean size (0.19 eV without RPBE)", "signs": "too near zero to tell"}, "in_rev-vdW-DF2": {"bonded": "it lies clear of the slab", "bonded_on_the_clean_face": "no bond to the slab", "bonds_to_the_slab_Å": "none, and the nearest contact is 3.17 Å", "own_bonds_Å": {"Ru1–C2": 2.26, "Ru1–C5": 2.09, "C2–C5": 1.43, "Ru1–C6": 2.26, "C5–C6": 1.44, "Ru1–C9": 2.25, "C5–C9": 1.44, "Ru1–C12": 1.92, "C12–O13": 1.15, "Ru1–C14": 1.92, "C14–O15": 1.15, "Ru1–C16": 1.92, "C16–O17": 1.15}, "bader_charge_e": -0.03, "bader_charges_e": {"Ru1": 0.85, "C2": -0.15, "C5": -0.07, "C6": -0.17, "C9": -0.15, "C12": 0.94, "O13": -1.12, "C14": 0.93, "O15": -1.12, "C16": 0.94, "O17": -1.11}, "work_function_eV": {"the_layer_alone": 4.06, "with_it": 4.21}, "wavenumbers_cm-1": "17 26 31 35 38 47 80 82 85 100 103 109 338 340 379 420 424 425 457 458 460 468 470 533 534 547 744 770 797 799 877 882 906 941 967 1015 1016 1331 1334 1443 1452 1461 1973 1988 2049 3006 3044 3048 3099 3133 3137", "to_the_nearest_spectators_Å": ["H11–H(l) 2.55", "C5–H(l) 2.75", "C6–H(l) 2.80"], "structure_Å": "Ru1 0.00 0.00 5.14; C2 -0.22 2.24 5.07; H3 -1.21 2.58 4.75; H4 0.20 2.76 5.94; C5 0.67 1.68 4.10; C6 0.04 0.90 3.08; H7 -0.93 1.21 2.69; H8 0.67 0.36 2.36; C9 1.88 1.13 4.63; H10 2.36 1.61 5.49; H11 2.55 0.58 3.96; C12 -1.87 -0.42 5.22; O13 -3.01 -0.63 5.26; C14 0.62 -1.75 4.66; O15 1.01 -2.79 4.35; C16 0.33 -0.15 7.03; O17 0.55 -0.21 8.16; H(l) 4.15 -0.52 2.32; H(l) 0.77 3.64 2.17; H(l) -0.88 -1.58 2.17"}, "run_times": ["a search for a fragment's layers with the learned potential PET-MAD (202 atoms): 4,548 s on 16 vCPUs (AMD EPYC).", "anneals by molecular dynamics, and relaxations with a learned potential, and not DFT (152 atoms): 124 s on one shared H100.", "relaxations with a learned potential, and not DFT, 2 runs (152 to 169 atoms): 2 to 3 s each on one shared H100.", "rev-vdW-DF2 relaxation of a slab in our DFT code, 8 runs (152 to 169 atoms): 267 to 1,903 s each on 16 vCPUs (AMD EPYC).", "rev-vdW-DF2 single point on a slab in our DFT code, with a search for lower electronic states, 4 runs (152 to 169 atoms): 83 to 902 s each on 16 vCPUs (AMD EPYC).", "a search for a fragment's poses with the learned potential PET-MAD (129 atoms): 1,008 s on 16 vCPUs (AMD EPYC).", "a search for a fragment's poses among spectators with the learned potential PET-MAD (169 atoms): 1,068 s on 16 vCPUs (AMD EPYC).", "r²SCAN+rVV10 single point on a slab in our DFT code, with a search for lower electronic states, 2 runs (152 to 169 atoms): 463 to 471 s each on 16 vCPUs (AMD EPYC).", "optB88-vdW single point on a slab in our DFT code, with a search for lower electronic states, 2 runs (152 to 169 atoms): 157 to 182 s each on 16 vCPUs (AMD EPYC).", "RPBE single point on a slab in our DFT code, with a search for lower electronic states, 2 runs (152 to 169 atoms): 115 to 133 s each on 16 vCPUs (AMD EPYC).", "rev-vdW-DF2 force constants of an adsorbate by finite differences in our DFT code, 3 runs (169 atoms): 1,551 to 2,198 s each on 16 vCPUs (AMD EPYC, Intel Xeon)."]}